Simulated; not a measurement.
{"film": "amorphous In–Ga–Zn oxide (In:Ga:Zn = 1:1:4)", "defect": "an added H₂ molecule", "series": "H₂ molecules in amorphous In–Ga–Zn oxide (In:Ga:Zn = 1:1:4), from site to site", "method": "Plane-wave PAW DFT in our DFT code, at the one k-point (¼, ¼, ¼) and at the film's own fixed lattice. r²SCAN found the structures, with the middle of a smooth cutoff at 330 eV in the searches and then at 540 eV. HSE06, DD-PBE0 and HISS are single points at those structures, at 510 eV. DD-PBE0 has 1/ε∞ = 0.272 of exact exchange, by the film's calculated ε∞, and HISS is a double range-separated hybrid. An even number of electrons was relaxed without spin, and then tested for a lower magnetic state in r²SCAN, but in the hybrids only at saddles with a narrow gap. \"HSE06, relaxed\" is no single point, but has each structure converged again in HSE06. At each charge DFT relaxed starting structures about the site, and for a full shell that stayed there a learned potential proposed more. The lowest form at the site was taken, which needn't be the lowest in the cell. Where hops were searched, it then settled, step by step, into any lower minimum that it reaches with its electrons kept, either over less than 0.2 eV or, if that minimum is no hop away, by a way no higher than its lowest hop. Values are for the settled form unless they say otherwise. Only intact H₂ was searched, and a split pair may lie lower. Its turning is treated as a harmonic vibration, which is crude in a wide void. A formation energy has the Fermi level at the conduction edge, counts O from ½O₂ and H from ½H₂ at rest, and has Kumagai and Oba's correction for a charge's images. A level (q/q′) is the Fermi level at which those charges tie. Levels are counted from the same method's conduction edge in the perfect cell, with its atoms at rest, so a negative one is in the gap and a positive one in the band. That edge is at Γ, from a 2×2×2 mesh. Electrons that spread over more than a quarter of the atoms are the band's, and give no value. Atoms' shares and charges, lengths and harmonic wavenumbers are r²SCAN's. A free energy adds the ideal gas and three modes for each atom that comes or goes, and no other change in the film's vibrations or edges. To see whether the glass itself had relaxed, each full shell's form was undone, with any missing O put back in the best of up to 25 holes. A form one hop away wasn't, and may include such a gain. It's the end of one of the lowest few hops, and others may end lower. In, Ga and Zn count as bonded to O within 2.65, 2.35 and 2.5 Å, and to H within 2.45, 2.2 and 2.25. A bond to O is broken or made if it passes that by 0.15 Å on both sides. Coordinates are in Å from the O, the vacant site, the H or the middle of two H.", "film's_making": "The film is modelled by 6 cubic, periodic and stoichiometric cells of 156 atoms, with no surface and no hydrogen of their own. A learned potential cooled each from a melt, at 10 K/ps from 1,900 to 700 K, at no pressure. 2 more of this film's cells were dropped for beginning to crystallise. r²SCAN relaxed the cells to zero pressure, though a cube keeps a shear stress of about 1 GPa, and aged them: it put a vacancy (neutral, and +2) or a proton at each O, or a hydride beside each metal atom, relaxed, undid that and relaxed again, and kept any form that was over 0.04 eV lower with no O–O or metal–metal bond. A wider search can still find lower ones. A sputtered or ALD film isn't made so, and its structure may differ.", "known_errors": "At 34 sites r²SCAN's search was repeated with twice the effort and another seed. Of their 60 forms, 49 kept their energy within 0.05 eV. Seven came out lower, by up to 0.4 eV (about 30% of r²SCAN's gap), and four higher, by up to 0.75. Forms in five compositions were relaxed again in cells eight times as large, in r²SCAN at the lower cutoff and with no new search. Some bare vacancies then gave their electrons to the band, and fell by 0.4 to 1.5 eV (30% of r²SCAN's gap or more), so the small cell can hold forms that a film wouldn't. They were all three neutral ones whose filled level lay within 0.3 eV of the conduction edge, three of 13 from there to 0.7, and seven of nine at +1 within 0.6, but none of 13 deeper forms. With electrons kept at the defect, 39 levels moved by 0.05 eV (root mean square; 4% of that gap), and 81 formation energies by 0.06, but 20 others, in which more than five atoms move over 0.5 Å, by 0.18 (15%). At the same structures, 16 r²SCAN levels differed in VASP by 0.04 eV, and 40 formation energies by 0.07 (root mean squares; 3 and 5% of the gap). From each method's conduction edge, 29 levels lay on average 0.57 eV higher in r²SCAN than in the RPA with G₀W₀'s edge, and 0.40 higher in HSE06 (19 and 14% of G₀W₀'s gap). DD-PBE0's and HISS's differed from the RPA's by 2 and 5% of it (root mean squares), though their gaps are 17% wider.", "lab_check": "We found no measured energy of H₂ in such a film, so that is unchecked. In crystalline ZnO, r²SCAN's harmonic H–H stretch was 1.4% under the one that measured lines imply.", "cell": {"atoms": "In12 Ga12 Zn48 O84", "side_Å": 12.49, "film's_density_g/cm³": 5.7}, "site": "cell 1, site 92, an O that was chosen beside its cell's widest void", "cell's_gap_eV": {"r²SCAN": 1.2, "HSE06": 2.38, "DD-PBE0": 3.29, "HISS": 3.28, "HSE06, relaxed": 2.43}, "charges": [{"charge": "0", "starting_structures": "33, of which 4 went to another place or bonding", "hydrogen_is": "H₂", "hydrogen": [{"nearest_O_Å": 2.507, "other_H_Å": 0.753, "Bader_charge_e": 0.0}, {"nearest_O_Å": 2.554, "other_H_Å": 0.753, "Bader_charge_e": -0.01}], "from_the_chosen_site_Å": 2.87, "film's_change": {"furthest_move": "O by 0.13 Å"}, "atoms_within_3.5_Å_xyz": "H -0.35 -0.14 0.01; H 0.35 0.14 -0.01; Zn -0.88 1.71 1.32; O 2.32 -0.89 -1.26; O 0.23 -2.84 0.00; O -1.44 2.42 -0.43; Zn -0.86 1.64 -2.18; O -2.50 -1.42 0.08; In 0.77 -2.17 -1.82; O -0.02 0.72 2.85; O -0.46 -0.93 -2.87; O 1.22 2.10 -2.06; Zn 1.57 -0.31 2.79; O -2.68 0.90 1.87; Zn 2.72 0.90 -1.82; In -1.40 -2.83 1.27", "H's_wavenumbers_cm⁻¹": [4228, 558, 441, 383, 309, 202], "formation_energy_eV": {"r²SCAN": 0.02, "HSE06": 0.12, "DD-PBE0": 0.11, "HISS": 0.07, "HSE06, relaxed": 0.13}, "to_add_for_a_free_energy_eV": {"for its H, against 0.05 bar of H₂": {"100 °C": 0.57, "250 °C": 0.77, "400 °C": 0.96}}}], "note_on_the_runs": "A run of rough relaxations has up to four, with the time of all and the steps of the longest.", "run_times": ["rough r²SCAN relaxations of a search, in our DFT code, 10 runs (156 to 158 atoms): 51 to 501 s each on 8 vCPUs (AMD EPYC, Intel Xeon).", "relaxations with a learned potential, and not DFT (158 atoms): 6 s on one shared H100.", "r²SCAN relaxation and single point, in our DFT code (158 atoms): 191 s on 8 vCPUs (AMD EPYC).", "single points in HSE06, DD-PBE0, HISS, with the search for lower states, in our DFT code, 2 runs (156 to 158 atoms): 35 to 42 s each on one H200.", "HSE06 relaxation and single point, in our DFT code, 2 runs (156 to 158 atoms): 19 to 20 s each on one H200.", "r²SCAN force constants by finite differences, in our DFT code (158 atoms): 355 s on 8 vCPUs (AMD EPYC).", "the molecule H₂ in each method, in our DFT code (2 atoms): 51 s on one H200.", "rough r²SCAN relaxations of a search, in our DFT code (156 atoms): 11 s on one H200.", "r²SCAN relaxation and single point, in our DFT code (156 atoms): 15 s on one H200.", "single points in r²SCAN, HSE06, DD-PBE0, HISS, with the search for lower states, in our DFT code (156 atoms): 98 s on one H200.", "single points in HSE06, with the search for lower states, in our DFT code (156 atoms): 32 s on one H200."]}